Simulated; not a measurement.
{"formula": "Ca2CoIr3Ga4", "space_group": "P-4m2", "property": "magnetic moments under pressure", "method": {"name": "r²SCAN, from cells of slightly less and more volume with the shape and atoms relaxed, at 0 K", "program": "dft", "known_error": "In our tests of r²SCAN on three strongly magnetic metals, the net moment's fall with pressure was within 12% of the measured one in two of them, but three times too small in YFe₂, and in 29 crystals whose d ln m/d ln V was 1 or more, another meta-GGA found no magnetic order in half, and typically differed by a factor of two in the rest."}, "notes": ["The values leave out spin–orbit coupling.", "The remaining notes are on the crystal's structure and ground state.", "r²SCAN puts the magnetic metals Cr, Fe and Co too low in energy beside many of their compounds, so one that has been made can seem unstable, most of all where that element is among its competing phases.", "r²SCAN can give a metal moments that are too large, or that the real one lacks, and can choose the wrong order."], "values": {"log_moment_slope_with_log_volume": 1.65, "hydrostatic_bulk_modulus_GPa": 113}, "structure": {"cell": {"a": 4.217, "c": 10.097}, "sites": [["Ca", "2g", 0, 0.5, 0.2439], ["Co", "1a", 0, 0, 0], ["Ir", "1b", 0.5, 0.5, 0], ["Ir", "2g", 0, 0.5, 0.6333], ["Ga", "1c", 0.5, 0.5, 0.5], ["Ga", "1d", 0, 0, 0.5], ["Ga", "2g", 0, 0.5, 0.8773]], "relaxed_in": "r²SCAN", "starting_structure": "a calculated one from the Alexandria database"}, "ground_state": {"method": "r²SCAN", "program": "dft", "energy_above_hull_meV_per_atom": 65, "magnetic_order": "antiferromagnetic"}, "notes_on_the_results": {"notes": ["With 2% less and more volume (steps of 0.02 in ln V), and the shape and atoms relaxed, in the same magnetic order, the pressure changes by +2.31 and −2.19 GPa, which is a bulk modulus of 113 GPa. Each 1% of volume changes a by 0.53% and c by −0.07%.", "The integral of the spin density's size, which is 0.19 μB per atom, changes by −3.53% when squeezed and by +3.08% when stretched, so d ln m/d ln V is 1.65."]}, "run_times": {"this_property": ["r²SCAN relaxation in a fixed cell, 8 runs (20 atoms, 270 k-points, spin-polarised): from 3.3 min (2 steps) to 6.8 min (3 steps) on 16 vCPUs (Intel Xeon), summing to 40 min."]}}